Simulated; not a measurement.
{"formula": "Na2PbV2O7", "space_group": "R32", "property": "band gap", "method": {"name": "HSE06, without phonons or spin–orbit coupling, but for the values that name the coupling", "program": "dft"}, "notes": ["HSE06's band edges were sought on its k-mesh, at points where the ground state's bands lie at or near their edges, and where its own levels pointed to a narrower gap. So a place that symmetry doesn't fix is usually taken from those bands, and is only rough.", "The change that spin–orbit coupling makes to the gap is from HSE06 made self-consistent with it.", "Coordinates of k are in the reciprocal axes of the conventional cell."], "values": {"band_gap_eV": 4.21, "gap_type": "indirect", "valence_top_at": "zone-boundary point k = (0, 0, 1.5)", "conduction_bottom_at": "zone-boundary point k = (0.5, 0, 0.5)", "least_direct_gap_eV": 4.36, "least_direct_gap_at": "near k = (0.11, 0, 0.78)", "band_gap_with_spin_orbit_eV": 4.05, "least_direct_gap_with_spin_orbit_eV": 4.27}, "structure": {"cell": {"a": 5.83, "c": 22.976}, "sites": [["Na", "6c", 0, 0, 0.2656], ["Pb", "3a", 0, 0, 0], ["V", "6c", 0, 0, 0.4225], ["O", "3b", 0, 0, 0.5], ["O", "18f", 0.0255, 0.2846, 0.6023]], "relaxed_in": "r²SCAN", "starting_structure": "a calculated one from the Alexandria database"}, "ground_state": {"method": "r²SCAN", "program": "dft", "energy_above_hull_meV_per_atom": 76, "band_gap_eV": 3.24, "band_gap_with_spin_orbit_eV": 3.13, "magnetic_order": "none"}, "notes_on_the_results": {"on_the_method": {"known_error": "In our tests on 35 oxides of early transition metals to which it gave over 4 eV, HSE06's gap was always wider than the measured one, mostly an edge of absorption, by 1.0 eV on average."}}, "run_times": {"this_property": ["HSE06 single point with band energies, 2 runs (12 atoms, 25 k-points, bands at 4 k-points): 21 to 24 s each on 16 vCPUs (Intel Xeon).", "HSE06+SOC single point with band energies (12 atoms, 25 k-points, bands at 4 k-points): 4.1 min on 16 vCPUs (Intel Xeon).", "Together these used 77 vCPU-minutes."]}}